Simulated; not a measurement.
{"formula": "CuRhS2", "space_group": "R-3m", "property": "band gap under pressure", "method": {"name": "r²SCAN, from cells of slightly less and more volume with the shape and atoms relaxed, at 0 K", "program": "dft", "known_error": "In our tests of r²SCAN on nine mostly stiff crystals without moments, the gap's dE/d ln V was on average 1.0 eV from the measured one and its dE/dP 7 meV per GPa, though a soft crystal's error per GPa can be many times that."}, "notes": ["The remaining notes are on the crystal's structure and ground state.", "r²SCAN puts Cu's and Ag's filled d levels too high, so such a compound's gap is typically 0.6 to 1.1 eV too narrow, and can close."], "caution": "Some of these results are doubtful; see the notes after them.", "structure": {"cell": {"a": 3.55, "c": 19.954}, "sites": [["Cu", "3a", 0, 0, 0], ["Rh", "3b", 0, 0, 0.5], ["S", "6c", 0, 0, 0.1068]], "relaxed_in": "r²SCAN", "starting_structure": "a calculated one from the Alexandria database"}, "values": {"gap_slope_with_pressure_meV_per_GPa": -5.3, "gap_slope_with_log_volume_eV": 0.55, "least_direct_gap_slope_with_log_volume_eV": 0.5, "hydrostatic_bulk_modulus_GPa": 102}, "ground_state": {"method": "r²SCAN", "program": "dft", "energy_above_hull_meV_per_atom": 47, "band_gap_eV": 0.89, "magnetic_order": "none"}, "notes_on_the_results": {"notes": ["With 2% less and more volume (steps of 0.02 in ln V), and the shape and atoms relaxed, the pressure changes by +2.13 and −1.96 GPa, which is a bulk modulus of 102 GPa. Each 1% of volume changes a by 0.46% and c by 0.08%.", "The r²SCAN gap changes by −12 meV when squeezed and by +10 meV when stretched, so dE/d ln V is 0.55 eV and dE/dP is −5.3 meV per GPa.", "The least direct gap changes by −11 meV when squeezed and by +9 meV when stretched, so its dE/d ln V is 0.50 eV and its dE/dP is −4.9 meV per GPa.", "A slope of under 1 eV in the volume is within the method's error, so even its sign is unsure."]}, "run_times": {"this_property": ["r²SCAN relaxation in a fixed cell, 5 runs (4 atoms, 578 k-points): from 6 s (1 step) to 9 s (2 steps) on 4 vCPUs (AMD EPYC), summing to 38 s.", "r²SCAN single point with band energies, 3 runs (4 atoms, 196 k-points, bands at 40 k-points): 5 to 6 s each on 4 vCPUs (AMD EPYC), summing to 16 s.", "Together these used 3.6 vCPU-minutes."]}}